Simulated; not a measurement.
{"formula": "SnBiP", "space_group": "C2/m", "property": "electric field gradients and quadrupole couplings", "method": {"name": "r²SCAN+rVV10", "program": "dft", "known_error": "In our tests on 74 crystals, 83 quadrupole couplings of various elements lay typically 10% from the measured ones, and within 25% four times in five, though small ones can be far off."}, "notes": ["The gradients are for atoms at rest. Vzz is the tensor's principal value of largest size. A coupling is the size of eQVzz/h, for the isotope's tabulated quadrupole moment Q (Stone, IAEA, INDC(NDS)-0833, 2021, and for Bi arXiv:2503.19488). The gradients are calculated with harder PAW data than usual, which can change the gradients at elements other than Bi by about a tenth.", "Spin–orbit coupling is left out, which can move the gradients at and beside Sn and Bi. In our tests it moved some heavy elements' by next to nothing, and Bi's in Bi₂Se₃ by over half."], "caution": "Some of these results are doubtful; see the notes after them.", "structure": {"cell": {"a": 5.005, "b": 20.691, "c": 3.253, "beta": 106.95}, "sites": [["Sn", "4g", 0, 0.1042, 0], ["Bi", "4h", 0, 0.2991, 0.5], ["P", "4i", 0.3493, 0, 0.1825]], "relaxed_in": "r²SCAN+rVV10", "starting_structure": "a calculated one from the Alexandria database"}, "values": {"sites": {"Sn": {"Vzz_1e21_V_per_m2": -7.13, "asymmetry": 0.39}, "Bi": {"Vzz_1e21_V_per_m2": 19.5, "asymmetry": 0.7, "Vzz_axis": "at 48° to its shortest bond (to Bi)", "isotope": "209Bi", "quadrupole_coupling_size_MHz": 199, "highest_NQR_line_MHz": 31.8}, "P": {"Vzz_1e21_V_per_m2": -4.6, "asymmetry": 0.9}}}, "ground_state": {"method": "r²SCAN+rVV10", "program": "dft", "energy_above_hull_meV_per_atom": 98, "magnetic_order": "none"}, "notes_on_the_results": {"notes": ["At Bi, a coarser mesh of k-points changes the gradient by 12%.", "By Löwdin's projections, Bi's p orbital along the axis of Vzz holds 0.97 electrons, and the two across it 1.06 each on average. These counts move charge from anions to cations, so they compare only between sites with like neighbours, and to about 0.03 electron. In our tests an imbalance of under 0.2 electron followed the gradient poorly.", "At Sn and P, a coarser mesh of k-points may change the gradient by up to a quarter, or by 0.04 × 10²¹ V/m² where it is small.", "Where the asymmetry is near 1, Vzz's sign and axis say little.", "The remaining notes are on the crystal's structure and ground state.", "The crystal's relaxation began in space group P-1 with 6 atoms in the primitive cell, and ended within 0.03 Å of the higher symmetry of space group C2/m."]}, "run_times": {"this_property": ["r²SCAN+rVV10 single point with electric field gradients, 2 runs (6 atoms, 800 eV cutoff): 66 s (1,430 k-points) and 1.9 min (2,688 k-points) on 16 vCPUs (AMD EPYC).", "r²SCAN+rVV10 single point (6 atoms, 640 k-points): 21 s on 16 vCPUs (AMD EPYC).", "Together these used 53 vCPU-minutes."]}}